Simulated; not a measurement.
{"formula": "ZnSnO3", "space_group": "R3c", "property": "core-level shift in X-ray photoemission", "of": {"line": "Zn 2p", "reference": "zinc, in space group 194"}, "method": {"name": "r²SCAN without spin–orbit coupling, with a core electron taken out of one atom in a supercell of 80 atoms, and the valence electrons relaxed (ΔSCF). Our own script subtracts the reference crystal's result", "program": "VASP 6.6.1, with our DFT code and pydefect 0.10.1 for a charged supercell's images", "known_error": "In our tests on 16 lines of oxides with a gap, 11 shifts were 0.4 to 1.5 eV above the measured ones, by 1.1 on average, and the others, which were Ti's and those of the narrow-gap Bi₂O₂Se, were up to 0.8 below them."}, "notes": ["The hole leaves the supercell charged. The screening part includes a correction of +0.50 eV for its periodic images, with the electrons' permittivity of 4.2 to 4.4 that our DFT code gives in r²SCAN.", "Counted from the valence band's top, as the known error's measurements of such crystals are too, a shift tells as much of that top as of the atom's charge. Counted from the Fermi level, as most spectra are, the line would lie higher by up to that top's real distance from the conduction band. The top is r²SCAN's, whose error differs between kinds of state, so a small shift between two crystals with unlike tops may be the functional's.", "A positive shift is a higher binding energy than the reference's. The initial-state part is from the level's depth in the ground state, and the screening part is positive where the hole is screened less well than in the reference. Satellites, vibrations and surfaces are left out.", "The level's depth is from the crystal's own cell, and the screening part from two runs of the supercell with the same settings, with the hole and without. There the hole's atom is a species of its own, and the others may have softer PAW files.", "The reference was calculated at its measured structure.", "The remaining notes are on the crystal's structure and ground state.", "The gap of an oxide of Zn, Cd, In or tetravalent Sn in r²SCAN is often half the real one."], "caution": "The crystal's structure or ground state is in some doubt; see the notes after the results.", "values": {"binding_energy_from_the_valence_band_top_eV": 1019.54, "binding_energy_shift_eV": -2.26, "initial_state_part_eV": -4.44, "screening_part_eV": 2.19, "counted_from": "the valence band's top", "reference_counted_from": "the Fermi level"}, "structure": {"cell": {"a": 5.27, "c": 14.021}, "sites": [["Zn", "6a", 0, 0, 0], ["Sn", "6a", 0, 0, 0.2179], ["O", "18b", 0.0358, 0.3569, 0.2876]], "relaxed_in": "r²SCAN", "starting_structure": "a calculated one from the Materials Project"}, "ground_state": {"method": "r²SCAN", "program": "our DFT code", "energy_above_hull_meV_per_atom": 32, "magnetic_order": "none"}, "notes_on_the_results": {"notes": ["The remaining notes are on the crystal's structure and ground state.", "Only estimates put some other structures of this formula higher, so one may still be lower. They rest partly on a stored DFT result in VASP's r²SCAN+rVV10, shifted by a fit to the scale of our DFT code's r²SCAN, and partly on a structure that a learned potential relaxed, and DFT didn't."]}, "run_times": {"this_property": ["Our DFT code, r²SCAN DFPT permittivity and Born charges with their ground state (10 atoms, 196 k-points, 840-point k-mesh for the field's response in a reduced basis): 2.3 min on 16 vCPUs (AMD EPYC).", "pydefect, image-charge correction: 2 s on 4 vCPUs (AMD EPYC).", "Its runs, timed or not, include those on its reference."]}}